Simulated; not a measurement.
{"formula": "KCdZn2(BO3)2F", "space_group": "P-31c", "property": "electronic permittivity and Born charges", "method": {"name": "HSE06 perturbation theory, with the ions held, on the structure from r²SCAN", "program": "dft", "known_error": "In our tests of HSE06 on 19 crystals without moments, the electronic permittivity was typically 2% from the measured one, and at worst 35% too low."}, "notes": ["The indices and the reflectance, at normal incidence, hold well below the gap and above the vibrations, and the polarisability is by Clausius and Mossotti's relation. A single permittivity is a mean over directions, and the single index and the reflectance follow from the mean electronic permittivity. The principal indices are listed lowest first, and the birefringence is their spread.", "Tensors have x along a and y in the plane of a and b, and a Born tensor is that of the atom at its site's listed position, with a row for each direction of the field.", "The structure's stability wasn't tested in HSE06.", "The remaining notes are on the crystal's structure and ground state.", "The gap in r²SCAN is typically 20 to 30% too narrow, by our tests."], "structure": {"cell": {"a": 5.026, "c": 15.094}, "sites": [["K", "2a", 0, 0, 0.25], ["Cd", "2b", 0, 0, 0], ["Zn", "4f", "1/3", "2/3", 0.1165], ["B", "4f", "1/3", "2/3", 0.5953], ["O", "12i", 0.0671, 0.3856, 0.5956], ["F", "2c", "1/3", "2/3", 0.25]], "relaxed_in": "r²SCAN", "starting_structure": "a measured one from the Crystallography Open Database"}, "values": {"electronic_permittivity": 2.71, "refractive_index": 1.65, "principal_refractive_indices": [1.57, 1.684, 1.684], "birefringence": 0.114, "reflectance_below_the_gap": 0.06, "electronic_polarisability_Å3_per_formula_unit": 14.3, "electronic_permittivity_tensor": [[2.84, 0, 0], [0, 2.84, 0], [0, 0, 2.46]], "born_charges_e": [{"site": "K", "mean": 1.24, "tensor": [[1.13, 0, 0], [0, 1.13, 0], [0, 0, 1.46]]}, {"site": "Cd", "mean": 2.35, "tensor": [[2.45, -0.01, 0], [0.01, 2.45, 0], [0, 0, 2.14]]}, {"site": "Zn", "mean": 2.1, "tensor": [[2.18, 0.06, 0], [-0.06, 2.18, 0], [0, 0, 1.92]]}, {"site": "B", "mean": 2.06, "tensor": [[2.86, 0.18, 0], [-0.18, 2.86, 0], [0, 0, 0.47]]}, {"site": "O", "mean": -1.77, "tensor": [[-1.91, -0.53, 0.11], [-0.44, -2.36, -0.17], [0.15, -0.08, -1.04]]}, {"site": "F", "mean": -1.29, "tensor": [[-0.88, 0, 0], [0, -0.88, 0], [0, 0, -2.12]]}]}, "ground_state": {"method": "r²SCAN", "program": "dft", "energy_above_hull_meV_per_atom": 0, "magnetic_order": "none"}, "run_times": {"this_property": ["HSE06 single point (26 atoms, 9 k-points): 16 s on 16 vCPUs (Intel Xeon).", "HSE06 DFPT permittivity and Born charges with their ground state (26 atoms, 9 k-points): 2.7 min on 16 vCPUs (Intel Xeon).", "Together these used 47 vCPU-minutes."]}}